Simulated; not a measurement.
{"what": "The passage of one Al atom through graphene with a six-atom hole (one ring) whose 6 rim atoms are replaced by O.", "series": ["Metals through graphene with a six-atom hole (one ring) whose 6 rim atoms are replaced by O (the metal changes)", "Al through openings in graphene (the opening changes)"], "method": "Plane-wave PAW DFT in our DFT code, with a smooth cutoff about 540 eV, Gaussian smearing of 0.05 eV, a dipole correction and a search for lower electronic states at each minimum and top. Structures, and every value that names no other method, are from r²SCAN+rVV10 on a shifted 2×2 k-mesh, at its own lattice constant. The values of HSE06+rVV10, rev-vdW-DF2, RPBE are single points at those structures, and not their own minima or saddles. HSE06's rVV10 has our DFT code's own fitted damping. RPBE has no dispersion. Each value under energies includes the change that r²SCAN+rVV10 gave on a shifted 4×4 k-mesh. The periodic cell is neutral, with one guest, and the sheet free-standing, with no substrate, metal film or field. Energies are static, with no zero-point or thermal terms, and with collinear spin and no spin–orbit coupling.", "search": "The learned potential PET-MAD-S 1.6 proposed the structures: it dropped the atom on up to ten spots of each face (or of one, where they're alike) and put it at 16 random places in the sheet, all within 3.4 Å of the defect's middle. The minima and tops given here were then relaxed in r²SCAN+rVV10, with every atom free and the cell fixed, the tops by a climbing elastic band. The atom was also dropped into the widest channel in r²SCAN+rVV10 itself. The path is the lowest over all those hops, which may be joined through copies by symmetry. Hops that looked far lower than the highest weren't climbed. No path was tried on which the atom stays behind in place of one of the sheet's, so a lower route may exist. The landings and the path were chosen on the coarser k-mesh. In choosing the deepest minimum, one more within 0.15 eV of the lowest was also compared on the finer one.", "lab_check": "The barriers are unchecked, as we found no measured one for a metal's passage through a known opening. Against related measurements, mostly on supported sheets or bulk crystals, r²SCAN+rVV10 missed two of our marks. Taking a top under the free atom's energy plus 0.3 eV as passable, it gave 4 of 5 reported outcomes (3 of them inferred with DFT's help), but not the only one that was blocked, Au at bilayer silica. For K on graphene it gave a binding 46% (0.46 eV) stronger, and a height just over 7% lower, than those on graphite, against marks of 25% and 7%. It met our marks on 6 bond lengths in graphene's holes (1.2% off on average; 4 are EXAFS fits of N-doped carbon powders) and on adatoms' sites and magnetism (5 of 6 right, but not Co's site).", "known_errors": "The search can miss a lower path or minimum. A second one, with other random starts and twice the effort, moved 5 of 58 random cases' barriers by over 0.1 eV: one down by 0.4 eV (53%), and four up by 8 to 14%. Another learned potential led DFT to a barrier over 0.1 eV lower in 2 of 27 (by 4 to 5%), and to such a deeper minimum in 1 of 28 (by 7% of its binding). Cells about twice as large moved 10 barriers by 0.05 eV on average (1.5% of their mean, but 45% of the smallest), and their binding energies by up to 7%, though the cases that depend most on the k-mesh weren't among them. In 4 cases VASP, on the same structures, differed by up to 0.02 eV in the barrier (at most 8%) and up to 0.13 eV in the binding energy (29% of that one).", "definitions": "A minimum counts if the guest has pulled none of the sheet's atoms from its place and lies within 4.2 Å of the defect's axis, or else only where no other was found. A landing is the lowest such one that an atom dropped from that side relaxed into, which can lie within the sheet, or at which the proposed paths stopped at over 0.5 Å from the middle on that side, if the way from there has the same top. A barrier is the path's top over that landing, so it leaves out the energy to get away again afterwards. The binding energy is the free atom's and the empty sheet's, less that of the deepest minimum that counts, which needn't lie on the path. A height is over the sheet's middle plane, as that lies about the atom. The solid metal is fcc Al.", "empty_sheet": {"cell": "C60O6", "unstrained_lattice_constant_A": 2.455, "faces_are_alike": true, "widest_straight_channel_radius_to_the_nuclei_A": 2.83, "buckling_A": 0.0, "cell_moment_muB": {"r²SCAN+rVV10": 0.0, "HSE06+rVV10": 0.0, "rev-vdW-DF2": 0.0, "RPBE": 0.0}, "work_function_of_the_upper_face_eV": 4.06, "about": "This is the lowest form that was found from starts near the plain cut. One whose atoms have hopped to other sites could be lower.", "largest_move_as_the_opening_relaxed_A": 0.04}, "free_atom_moment_muB": {"r²SCAN+rVV10": 1.0, "HSE06+rVV10": 1.0, "rev-vdW-DF2": 1.0, "RPBE": 1.0}, "outcome": "From above the atom relaxes as far as it does from below, so no barrier was found on the way in. What holds it back is the depth of its minimum.", "energies": {"barrier_from_above_eV": {"r²SCAN+rVV10": 0.0}, "binding_energy_eV": {"r²SCAN+rVV10": 0.97, "HSE06+rVV10": 0.97, "rev-vdW-DF2": 1.13, "RPBE": 0.44}, "deepest_minimum_over_the_solid_metal_eV": {"r²SCAN+rVV10": 2.76}, "deepest_minimum_over_an_adatom_on_the_perfect_sheet_eV": {"r²SCAN+rVV10": 0.1, "HSE06+rVV10": 0.17, "rev-vdW-DF2": 0.01, "RPBE": 0.21}}, "agreement": {"binding_energy": "The 4 functionals span 0.69 eV (71% of r²SCAN+rVV10's value), and agree on the sign."}, "landing_from_above": {"height_A": -0.02, "nearest_neighbours_A": {"O": [2.26, 2.27]}, "guest_hirshfeld_moment_muB": 0.0, "guest_bader_charge_e": 1.0, "largest_move_of_a_sheet_atom_A": 0.04, "cell_moment_muB": {"r²SCAN+rVV10": 0.0, "HSE06+rVV10": 0.0, "rev-vdW-DF2": 0.0, "RPBE": 0.0}, "work_function_of_the_upper_face_eV": 3.2}, "structures": {"about": "Cartesian positions in Å, from r²SCAN+rVV10, of the guest and of 24 of the sheet's atoms about its way.", "cell": [[14.728, 0.0, 0.0], [-7.364, 12.755, 0.0], [0.0, 0.0, 14.0]], "empty": ["C -1.21 3.51 0.00", "O 0.00 2.83 0.00", "C 2.43 -2.80 0.00", "C 3.66 -3.53 0.00", "O 2.45 -1.41 0.00", "O 2.45 1.41 0.00", "C 3.64 0.70 0.00", "C 1.21 3.51 0.00", "C 2.43 2.80 0.00", "C 3.64 -0.70 0.00", "C -3.66 -3.53 0.00", "C -4.89 -1.40 0.00", "C -4.89 1.40 0.00", "C -3.64 0.70 0.00", "C -1.23 -4.93 0.00", "C -2.43 -2.80 0.00", "C -1.21 -3.51 0.00", "C -3.64 -0.70 0.00", "O -2.45 -1.41 0.00", "O -2.45 1.41 0.00", "C -2.43 2.80 0.00", "C 1.23 -4.93 0.00", "O 0.00 -2.83 0.00", "C 1.21 -3.51 0.00"], "landing_from_above": ["Al -0.32 -0.56 -0.02", "C -1.21 3.51 -0.01", "O 0.00 2.82 0.00", "C 2.44 -2.81 -0.01", "C 3.67 -3.53 -0.01", "O 2.44 -1.41 -0.01", "O 2.45 1.41 0.01", "C 3.65 0.71 0.01", "C 1.21 3.51 0.00", "C 2.43 2.81 0.01", "C 3.66 -0.70 0.00", "C -3.67 -3.54 0.00", "C -4.89 -1.40 -0.01", "C -4.89 1.41 0.00", "C -3.65 0.71 0.00", "C -1.23 -4.95 0.01", "C -2.44 -2.84 0.00", "C -1.24 -3.53 0.00", "C -3.66 -0.68 0.00", "O -2.42 -1.41 0.00", "O -2.44 1.41 0.00", "C -2.43 2.82 0.00", "C 1.23 -4.93 0.00", "O -0.02 -2.80 0.00", "C 1.24 -3.51 0.00"]}, "run_times": ["relaxation with r²SCAN+rVV10 in our DFT code (2 atoms): 4 s on 8 vCPUs (AMD EPYC).", "starting structures, relaxed by the learned potential PET-MAD-S 1.6 (66 atoms): 47 s on 4 vCPUs (AMD EPYC).", "r²SCAN+rVV10 relaxations in our DFT code, with searches for lower electronic states, 9 runs (66 to 67 atoms): 65 to 279 s each on 16 vCPUs (AMD EPYC).", "a search for resting places and paths, by the learned potential PET-MAD-S 1.6 (67 atoms): 159 s on 8 vCPUs (AMD EPYC).", "single points in our DFT code, with searches for lower electronic states, by r²SCAN+rVV10, rev-vdW-DF2, RPBE, 4 runs (1 to 67 atoms): 205 to 497 s each on 16 vCPUs (AMD EPYC, Intel Xeon 6975P-C).", "HSE06+rVV10 single point in our DFT code, started from r²SCAN+rVV10's, with searches for lower electronic states, 3 runs (1 to 67 atoms): 24 to 39 s each on one H200.", "r²SCAN+rVV10 relaxation of the solid metal in our DFT code (1 atoms): 16 s on 8 vCPUs (AMD EPYC)."]}